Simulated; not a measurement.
{"material": "P6/mmm ScB₂(0001) on F-43m NiMnSb(111)", "family": "joints between two conductors", "design": {"substrate": "NiMnSb", "film": "ScB2", "fit": 1}, "method": "One abrupt interface between two stoichiometric slabs in vacuum, at 0 K, with the film strained to the substrate. Indices are on the axes of each space group's standard setting. Each crystal was relaxed beforehand in r²SCAN+rVV10 in VASP. The learned potential PET-MAD ranked its faces and endings, and with D3 chose the arrangement, and but for magnetic metals and some other magnets set the film's thinning and inner displacements and each slab's far face, which DFT holds as they are. r²SCAN+rVV10 in our DFT code (PAW, 480 eV, dipole correction) relaxed up to 6 Å on each side of the interface, and the same atoms of each slab alone, for up to three pairs of endings. The values are those of the pair with the highest work of separation less the cost of its two cuts, which is the potential's less what the bare slabs gain in DFT.", "check_against_measurements": {"summary": "The works were compared with published values for 30 pairs. The 6 pairs of solid elements, whose values rest on estimated surface energies, were 0.27 J/m² off (root mean square), but the 24 of a metal on a carbide, nitride or boride, mostly measured as liquid drops and then raised by 28% (the median by which the solid metals' calculated surface energies exceed their liquids' measured surface tensions), were 1.3 J/m² too high on average, and their differences hardly beat predicting none (1.15 against 1.26 J/m²). The work functions of 41 faces, nearly all of elements, were 0.31 eV off, and 0.11 eV too low on average. Works between other compounds, and the distance, are unchecked. About a fifth of the library was added after this comparison: most of its magnets, ordered alloys and semimetals, every crystal of over 24 atoms, and those with Pr, Nd or a noble gas.", "properties": {"work of separation": {"bar": "missed, with an error in a change of 1.18 J/m², against a bar of 0.45 and 1.44 for predicting no change", "least_change_taken_as_resolved": "1.45 J/m²"}, "contact potential": {"bar": "missed, with an error in a change of 0.41 eV, against a bar of 0.30 and 0.82 for predicting no change", "least_change_taken_as_resolved": "0.45 eV"}}}, "warnings": ["r²SCAN often makes a magnetic metal's moments too large, as it may NiMnSb's.", "Nothing tests how far the two crystals would react in time, or whether this interface could be grown. Other faces, endings or oxygen contents can give very different values."], "substrate": {"formula": "NiMnSb", "space_group": "F-43m", "lattice_lengths_A": [5.867, 5.867, 5.867], "face": "(111)", "cells_in_the_ending": 1, "outer_planes_before_relaxing": "Mn, Ni at 0.8 Å, Sb at 1.7 Å", "on_the_relaxed_bare_face": "each element's outermost atom lies at a depth of 0.0 Å for Mn, 0.8 Å for Ni and 1.6 Å for Sb", "bare_work_function_eV": 3.83}, "film": {"formula": "ScB2", "space_group": "P6/mmm", "lattice_lengths_A": [3.143, 3.143, 3.53], "face": "(0001)", "cells_in_the_ending": 1, "outer_planes_before_relaxing": "B₂, Sc at 1.8 Å", "on_the_relaxed_bare_face": "each element's outermost atom lies at a depth of 0.0 Å for B and 1.6 Å for Sc", "note": "The lattice lengths are the unstrained crystal's, and the bare levels the strained film's.", "bare_work_function_eV": 5.69}, "fit": "7 cells of ScB₂(0001) on 4 of NiMnSb(111), with [1-540] along [01-1], in 59.6 Å² and 132 atoms; the film is strained by −0.2% and −0.2% in the plane and +0.2% along its normal", "values": {"work_of_separation_J_per_m2": 3.91, "shortest_distance_across_A": 2.09, "contact_potential_eV": 1.86}, "standard_errors": {}, "definitions": {"work_of_separation_J_per_m2": "The energy to part the interface into two relaxed slabs, with the film still strained.", "shortest_distance_across_A": "The shortest distance between an atom of the substrate and one of the film.", "contact_potential_eV": "The film's work function less the substrate's, on the bare faces that join."}, "search": ["the learned potential PET-MAD, with D3's dispersion, relaxed 32 placings of 2 pairs of endings, and has a work of separation of 5.22 J/m² for this one", "NiMnSb ends, before relaxing and in one cell of its face, in Mn, Ni at 0.8 Å, Sb at 1.7 Å", "ScB₂ ends, before relaxing and in one cell of its face, in B₂, Sc at 1.8 Å", "the potential has no spin, and was given Ti in place of Mn", "in the search, magnetic NiMnSb kept its bulk's structure throughout"], "other_endings": [], "bonding": "shortest distance across 2.09 Å (B–Mn, the film's atom first); contacts within 1.17 times their covalent radii and 0.7 Å of both atoms' shortest: B–Mn 20.1 per nm² at 2.09–2.29 Å, B–Ni 6.7 per nm² at 2.30–2.41 Å", "magnetism": ["bulk NiMnSb is ferromagnetic, with 3.9 µB on Mn and 4.0 µB for each formula unit, which came lowest from 9 collinear starts in VASP's r²SCAN before it was relaxed, by 77 meV for each magnetic atom; longer and non-collinear orders weren't tried, and the real crystal's may differ", "in our DFT code's spheres, which differ from VASP's, its magnetic atoms nearest the interface have 3.1 to 3.3 µB on Mn, against 4.0 µB on Mn at the bare face; inside the slab they have 3.9 µB on Mn", "with spins started as in the bulk, the joined cell has 62.8 µB, and its parts 66.4"], "moments_of_the_structures_atoms_bohr_magnetons": [-0.1, 0.1, 3.81, -0.06, 0.24, 3.87, -0.05, 0.22, 3.93, -0.06, 0.23, 3.26, -0.1, 0.1, 3.82, -0.06, 0.24, 3.87, -0.05, 0.2, 3.93, -0.06, 0.22, 3.28, -0.1, 0.1, 3.81, -0.06, 0.24, 3.86, -0.06, 0.2, 3.93, -0.06, 0.22, 3.14, -0.1, 0.11, 3.81, -0.06, 0.23, 3.87, -0.05, 0.2, 3.87, -0.06, 0.25, 3.28, 0.05, 0.0, -0.0, 0.01, 0.0, -0.0, 0.0, -0.0, 0.0, -0.02, -0.01, -0.02, 0.05, -0.0, 0.0, 0.01, 0.0, 0.0, 0.0, 0.0, 0.0, -0.01, -0.01, -0.02, 0.05, -0.0, 0.0, 0.01, 0.0, 0.0, 0.0, 0.0, -0.0, -0.01, -0.01, -0.01, -0.27, 0.0, 0.0, 0.02, -0.0, -0.0, 0.0, -0.0, 0.0, -0.01, 0.0, -0.03, 0.05, -0.0, -0.0, 0.01, 0.0, 0.0, 0.0, 0.0, 0.0, -0.01, -0.01, -0.02, 0.05, 0.0, 0.0, 0.01, -0.0, -0.0, 0.01, 0.0, -0.0, 0.03, -0.01, -0.01, 0.05, 0.0, -0.0, 0.01, 0.0, 0.0, 0.0, 0.0, -0.0, -0.01, -0.01, -0.01], "structure": {"cell_A": [[8.297, 0.0, 0.0], [-4.148, 7.185, 0.0], [0.0, 0.0, 40.32]], "symbols": "Sb Ni Mn Sb Ni Mn Sb Ni Mn Sb Ni Mn Sb Ni Mn Sb Ni Mn Sb Ni Mn Sb Ni Mn Sb Ni Mn Sb Ni Mn Sb Ni Mn Sb Ni Mn Sb Ni Mn Sb Ni Mn Sb Ni Mn Sb Ni Mn Sc B B Sc B B Sc B B Sc B B Sc B B Sc B B Sc B B Sc B B Sc B B Sc B B Sc B B Sc B B Sc B B Sc B B Sc B B Sc B B Sc B B Sc B B Sc B B Sc B B Sc B B Sc B B Sc B B Sc B B Sc B B Sc B B Sc B B Sc B B", "substrate_atoms": 48, "positions_from_the_learned_potential_A": [[0.0, 2.4, 7.23], [2.07, 1.2, 8.08], [6.22, 3.59, 8.92], [2.07, 1.2, 10.62], [6.22, 3.59, 11.46], [-0.0, 2.4, 12.31], [-0.0, 0.0, 14.0], [0.0, 2.4, 14.85], [2.07, 1.2, 15.7], [-0.0, 2.4, 17.39], [2.07, 1.2, 18.24], [0.0, 0.0, 19.08], [-2.07, 5.99, 7.23], [0.0, 4.79, 8.08], [4.15, 7.18, 8.92], [-0.0, 4.79, 10.62], [4.15, 7.18, 11.46], [-2.07, 5.99, 12.31], [-2.07, 3.59, 14.0], [-2.07, 5.99, 14.85], [-0.0, 4.79, 15.7], [-2.07, 5.99, 17.39], [-0.0, 4.79, 18.24], [-2.07, 3.59, 19.08], [4.15, 2.4, 7.23], [6.22, 1.2, 8.08], [2.07, 3.59, 8.92], [6.22, 1.2, 10.62], [2.07, 3.59, 11.46], [4.15, 2.4, 12.31], [4.15, 0.0, 14.0], [4.15, 2.4, 14.85], [6.22, 1.2, 15.7], [4.15, 2.4, 17.39], [6.22, 1.2, 18.24], [4.15, 0.0, 19.08], [2.07, 5.99, 7.23], [4.15, 4.79, 8.08], [-0.0, 7.18, 8.92], [4.15, 4.79, 10.62], [-0.0, 7.18, 11.46], [2.07, 5.99, 12.31], [2.07, 3.59, 14.0], [2.07, 5.99, 14.85], [4.15, 4.79, 15.7], [2.07, 5.99, 17.39], [4.15, 4.79, 18.24], [2.07, 3.59, 19.08], [1.77, 2.05, 33.09], [0.59, 0.68, 31.38], [-0.0, 2.39, 31.38], [1.78, 2.05, 29.59], [0.59, 0.68, 27.84], [0.0, 2.39, 27.84], [1.78, 2.05, 26.07], [0.59, 0.68, 24.32], [0.0, 2.39, 24.32], [1.8, 2.03, 22.57], [0.57, 0.71, 20.99], [-0.0, 2.39, 20.86], [-0.6, 4.11, 33.09], [6.52, 2.73, 31.38], [-2.37, 4.44, 31.38], [-0.59, 4.11, 29.59], [6.52, 2.74, 27.84], [-2.37, 4.45, 27.84], [-0.59, 4.1, 26.07], [6.52, 2.73, 24.32], [-2.37, 4.44, 24.32], [-0.59, 4.13, 22.57], [6.55, 2.74, 20.99], [-2.36, 4.45, 20.98], [7.11, 1.03, 33.09], [1.78, 6.84, 31.38], [5.33, 1.37, 31.38], [7.11, 1.03, 29.59], [1.78, 6.84, 27.84], [5.33, 1.37, 27.84], [7.11, 1.02, 26.07], [1.77, 6.83, 24.31], [5.32, 1.36, 24.3], [7.08, 1.01, 22.57], [1.84, 6.85, 20.65], [5.4, 1.42, 20.54], [-2.97, 6.16, 33.09], [4.15, 4.79, 31.38], [3.55, 6.5, 31.38], [-2.96, 6.16, 29.59], [4.15, 4.79, 27.84], [3.56, 6.5, 27.84], [-2.96, 6.16, 26.07], [4.15, 4.79, 24.31], [3.56, 6.49, 24.32], [-2.96, 6.15, 22.53], [4.15, 4.79, 20.58], [3.54, 6.51, 20.98], [4.74, 3.08, 33.09], [3.55, 1.71, 31.38], [2.96, 3.42, 31.38], [4.74, 3.08, 29.59], [3.56, 1.71, 27.84], [2.96, 3.42, 27.84], [4.74, 3.08, 26.07], [3.56, 1.7, 24.31], [2.97, 3.42, 24.32], [4.74, 3.07, 22.53], [3.51, 1.75, 20.64], [2.96, 3.4, 20.98], [4.14, 0.0, 33.09], [-1.19, 5.81, 31.38], [2.37, 0.34, 31.38], [4.15, 0.0, 29.59], [-1.18, 5.81, 27.84], [2.37, 0.34, 27.84], [0.0, 7.18, 26.07], [-1.18, 5.82, 24.31], [2.38, 0.33, 24.3], [-0.0, 7.18, 22.41], [-1.2, 5.75, 20.64], [2.29, 0.36, 20.54], [2.37, 5.13, 33.09], [1.18, 3.76, 31.38], [0.59, 5.47, 31.38], [2.37, 5.13, 29.59], [1.19, 3.76, 27.84], [0.59, 5.47, 27.84], [2.37, 5.13, 26.07], [1.19, 3.76, 24.32], [0.59, 5.48, 24.3], [2.37, 5.13, 22.53], [1.17, 3.73, 20.99], [0.61, 5.39, 20.55]], "relaxed_positions_A": [[0.0, 2.4, 7.23], [2.07, 1.2, 8.08], [6.22, 3.59, 8.92], [2.07, 1.2, 10.62], [6.22, 3.59, 11.46], [0.0, 2.4, 12.31], [0.0, 0.0, 14.0], [0.0, 2.39, 14.88], [2.07, 1.2, 15.76], [-0.01, 2.38, 17.45], [2.11, 1.13, 18.44], [-0.04, -0.07, 18.89], [-2.07, 5.99, 7.23], [0.0, 4.79, 8.08], [4.15, 7.18, 8.92], [0.0, 4.79, 10.62], [4.15, 7.18, 11.46], [-2.07, 5.99, 12.31], [-2.07, 3.59, 14.0], [-2.06, 5.99, 14.87], [-0.01, 4.78, 15.77], [-2.04, 5.99, 17.42], [0.01, 4.84, 18.49], [-2.1, 3.63, 18.89], [4.15, 2.4, 7.23], [6.22, 1.2, 8.08], [2.07, 3.59, 8.92], [6.22, 1.2, 10.62], [2.07, 3.59, 11.46], [4.15, 2.4, 12.31], [4.15, 0.0, 14.0], [4.15, 2.38, 14.86], [6.23, 1.19, 15.76], [4.15, 2.33, 17.41], [6.16, 1.15, 18.45], [4.14, 0.01, 19.27], [2.07, 5.99, 7.23], [4.15, 4.79, 8.08], [0.0, 7.18, 8.92], [4.15, 4.79, 10.62], [0.0, 7.18, 11.46], [2.07, 5.99, 12.31], [2.07, 3.59, 14.0], [2.07, 5.99, 14.87], [4.15, 4.79, 15.7], [2.02, 5.99, 17.41], [4.14, 4.77, 18.2], [2.13, 3.54, 18.87], [1.78, 2.06, 32.97], [0.59, 0.69, 31.26], [0.0, 2.4, 31.26], [1.78, 2.06, 29.47], [0.6, 0.69, 27.71], [0.0, 2.4, 27.71], [1.78, 2.06, 25.95], [0.6, 0.69, 24.2], [0.0, 2.4, 24.19], [1.79, 2.05, 22.42], [0.61, 0.72, 20.77], [-0.0, 2.4, 20.77], [-0.59, 4.11, 32.97], [6.52, 2.74, 31.26], [-2.37, 4.45, 31.26], [-0.59, 4.11, 29.47], [6.52, 2.74, 27.71], [-2.37, 4.45, 27.71], [-0.59, 4.11, 25.95], [6.52, 2.74, 24.2], [-2.37, 4.45, 24.2], [-0.59, 4.12, 22.43], [6.55, 2.74, 20.8], [-2.38, 4.45, 20.81], [7.11, 1.03, 32.97], [1.78, 6.85, 31.26], [5.33, 1.37, 31.26], [7.11, 1.03, 29.47], [1.78, 6.85, 27.71], [5.34, 1.37, 27.71], [7.12, 1.03, 25.95], [1.78, 6.85, 24.19], [5.34, 1.37, 24.2], [7.11, 1.03, 22.43], [1.82, 6.9, 20.63], [5.33, 1.39, 20.62], [-2.96, 6.17, 32.97], [4.15, 4.79, 31.26], [3.56, 6.5, 31.26], [-2.96, 6.17, 29.47], [4.15, 4.8, 27.71], [3.56, 6.51, 27.71], [-2.96, 6.16, 25.95], [4.15, 4.8, 24.19], [3.56, 6.5, 24.2], [-2.95, 6.17, 22.39], [4.16, 4.81, 20.61], [3.56, 6.5, 20.81], [4.74, 3.09, 32.97], [3.56, 1.72, 31.26], [2.96, 3.42, 31.26], [4.74, 3.09, 29.47], [3.56, 1.72, 27.71], [2.97, 3.43, 27.71], [4.74, 3.08, 25.95], [3.56, 1.71, 24.19], [2.97, 3.43, 24.19], [4.74, 3.08, 22.39], [3.53, 1.72, 20.65], [2.96, 3.44, 20.79], [4.15, 0.01, 32.97], [-1.18, 5.82, 31.26], [2.37, 0.35, 31.26], [4.15, 0.01, 29.47], [-1.18, 5.82, 27.71], [2.37, 0.35, 27.71], [0.0, 7.19, 25.95], [-1.18, 5.82, 24.19], [2.38, 0.34, 24.19], [0.01, 7.19, 22.41], [-1.15, 5.79, 20.64], [2.36, 0.34, 20.62], [2.37, 5.14, 32.97], [1.19, 3.77, 31.26], [0.59, 5.48, 31.26], [2.37, 5.14, 29.47], [1.19, 3.77, 27.71], [0.6, 5.48, 27.71], [2.37, 5.14, 25.95], [1.19, 3.77, 24.19], [0.6, 5.48, 24.19], [2.37, 5.15, 22.39], [1.18, 3.77, 20.78], [0.6, 5.47, 20.62]], "largest_force_eV_per_A": 0.057}, "run_times": ["structure search with the learned potential PET-MAD and D3 (132 atoms): 167 s on 16 vCPUs (AMD EPYC).", "r²SCAN+rVV10 relaxation of a slab in our DFT code, 3 runs (48 to 132 atoms): 62 to 1,525 s each on 16 vCPUs (AMD EPYC).", "r²SCAN+rVV10 single point of a slab in our DFT code (132 atoms): 1,281 s on 60 vCPUs (Intel Xeon).", "r²SCAN+rVV10 single point of a slab in our DFT code, 2 runs (48 to 84 atoms): 114 to 642 s each on 16 vCPUs (AMD EPYC)."]}